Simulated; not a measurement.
{"formula": "Ga3AlAs4", "space_group": "P-43m", "property": "a dopant's or impurity's charge states, levels and formation energy", "of": {"defect": "Bi on As's site"}, "series": ["Guests on As's site in Ga3AlAs4 (P-43m)", "Bi on As's site in different crystals"], "results": {"r²SCAN": {"method": {"name": "r²SCAN supercell at one k-point, searched from several starting structures in PBEsol, corrected for its size, and set against HSE06's band edges, with the energies of the states that are stable or nearly so from a larger supercell of 96 atoms at four k-points", "program": "VASP 6.6.1 for the supercells and the alignment of the band edges, and our DFT code for the host's permittivities, gap in HSE06 and competing phases, with our own scripts for the search, the relaxations and the size correction", "known_error": "As it's run here, against 16 measured levels of s and p elements on a site (12 in Si or Ge), this method was 0.09 eV off on average, or 7% of the gap (34% at worst), where guessing mid-gap is 31% off. That passed our mark. It gave no value for 2 more. The tests of the method as it's run here weren't blind: the calculation, and our rules for which values count, were refined after results on those cases had been seen, though nothing was fitted to them. Formation energies were checked only for 8 interstitial 3d metals in Si, and were 0.43 eV (16%) from measured ones on average, and mostly too low.", "formation_energies": "They are VASP's, all lowered by 0.05 eV, which is our DFT code's difference from it on single points at a charge of 0, each with its own elements. That is because VASP's PAW files here are lighter."}, "values": {"host_band_gap_in_HSE06_eV": 1.67, "stable_charges": [0], "transition_levels": [], "formation_energy_with_fermi_level_at_valence_band_top_eV": {"0": 0.58}, "formation_energy_with_fermi_level_in_mid_gap_eV": 0.58, "growth_for_these_energies": {"favours_the_defect": "most", "chemical_potentials_from_elements_at_0_K_eV": {"Bi": 0.0, "As": -0.85}, "in_equilibrium_with": ["solid GaBi from the Materials Project", "solid GaAs from the Materials Project"]}}, "bader_charges": {"method": "Bader's partition of r²SCAN's density in our DFT code, on VASP's structures and spins, in units of e. They are usually much smaller than formal charges.", "by_the_cell's_charge": {"0": {"guest": -0.72, "atom_that_it_replaces": -1.1, "nearest_neighbours": [{"element": "Ga", "count": 3, "mean_charge": 0.66, "in_the_perfect_crystal": 0.77}, {"element": "Al", "count": 1, "mean_charge": 2.03, "in_the_perfect_crystal": 2.1}]}}}, "second_code": {"method": "Our DFT code repeated the stable states in r²SCAN as single points on VASP's structures and spins, with its own PAW files and its own energies of the elements. It then searched each for a lower electronic state, with the spin free and the atoms held. The structures, the band edges, any change in a larger supercell and any hydrogen-like estimate are taken from the first calculation, so those aren't checked.", "formation_energy_from_the_elements_in_mid_gap": {"VASP_eV": 1.49, "dft_eV": 1.44, "difference_as_percent": -3.5}, "search_by_charge": {"0": "It found no state more than 0.05 eV lower."}}}, "HSE06": {"method": {"name": "HSE06 supercell at one k-point, with the atoms relaxed from where r²SCAN left them after a search in PBEsol, and corrected for its size, with r²SCAN's changes of energy in a larger supercell of 96 atoms at four k-points", "program": "Our DFT code, after the semilocal runs in VASP 6.6.1, with our own scripts for the search, the relaxations and the size correction", "known_error": "As it's run here, against 18 measured levels of s and p elements on a site (13 in Si or Ge), this method was 0.08 eV off on average, or 9% of the gap (36% at worst), and mostly too high, where guessing mid-gap is 32% off. That passed our mark. The tests of the method as it's run here weren't blind: the calculation, and our rules for which values count, were refined after results on those cases had been seen, though nothing was fitted to them."}, "values": {"host_band_gap_eV": 1.67, "stable_charges": [0], "transition_levels": []}, "second_code": {"method": "For a random sample, VASP repeated this study in HSE06 with its own PAW files, from the same structures of r²SCAN's, which it relaxed. It shares the host's gap, the step from the supercell's k-point to the valence-band top, the permittivity and r²SCAN's changes in a larger supercell. It tried only the spins that r²SCAN had, and made no search for a lower state.", "formation_energy_from_the_elements_in_mid_gap": {"dft_eV": 1.41, "VASP_eV": 1.43, "difference_as_percent": 1.3}, "result": "Neither code has a settled deep level."}}, "DD-RSH-CAM": {"method": {"name": "DD-RSH-CAM supercell at one k-point, with the atoms relaxed from where r²SCAN left them after a search in PBEsol, and corrected for its size, with r²SCAN's changes of energy in a larger supercell of 96 atoms at four k-points", "program": "Our DFT code, after the semilocal runs in VASP 6.6.1, with our own scripts for the search, the relaxations and the size correction", "known_error": "As it's run here, against 16 measured levels of s and p elements on a site (13 in Si or Ge), this method was 0.10 eV off on average, or 10% of the gap (42% at worst), and mostly too high, where guessing mid-gap is 31% off. That passed our mark. It gave no value for 2 more. The tests of the method as it's run here weren't blind: the calculation, and our rules for which values count, were refined after results on those cases had been seen, though nothing was fitted to them."}, "values": {"host_band_gap_eV": 1.89, "stable_charges": [0], "transition_levels": []}, "second_code": {"method": "For a random sample, VASP repeated this study in DD-RSH-CAM with its own PAW files, from the same structures of r²SCAN's, which it relaxed. It shares the host's gap, the step from the supercell's k-point to the valence-band top, the permittivity and r²SCAN's changes in a larger supercell. It tried only the spins that r²SCAN had, and made no search for a lower state."}}}, "formation_energy_from_the_elements_in_mid_gap": {"about": "The guest comes from its element at 0 K, and any atom that it replaces returns to its own, so no compound limits their chemical potentials. The Fermi level is in the middle of HSE06's gap, and each method has its own lowest charge there. The elements have r²SCAN's structures and magnetic orders in each method, but for weak moments and moves worth under 0.05 eV, and any change that r²SCAN found in a larger supercell is added in each. Unless it's noted otherwise, the r²SCAN and rev-vdW-DF2 values are VASP's, shifted by our DFT code's difference from it on single points in r²SCAN. The HSE06 value comes from the same code and supercells as its levels, with no dispersion forces. The rev-vdW-DF2 value comes from single points in VASP on r²SCAN's structures and spins, at each charge within 0.5 eV of the lowest in r²SCAN. HSE06's and rev-vdW-DF2's formation energies haven't been checked against measurements.", "r²SCAN": {"program": "VASP, shifted towards our DFT code", "charge": 0, "energy_eV": 1.44}, "HSE06": {"program": "our DFT code", "charge": 0, "energy_eV": 1.41, "by_charge_with_fermi_level_at_valence_band_top_eV": {"0": 1.41}}, "rev-vdW-DF2": {"program": "VASP, shifted towards our DFT code", "charge": 0, "energy_eV": 1.45}, "agreement": {"on_the_sign": "they agree", "spread_eV": 0.04, "spread_as_percent_of_the_mean_size": 3}}, "explaining_quantities": {"about": "These are for the first supercell, and the charges that came out stable, except those whose energy is only an estimate. Each functional relaxes from the last one's structure, and stops once it's predicted to gain under 8 meV more (16 in r²SCAN, after its first step), so distances may be a few hundredths of an Å off its own minimum, or still the last one's. One k-point can split bonds that should be equal, by as much as 6% for a soft centre in a narrow gap, and so a splitting of that size doesn't show a real distortion. A guest's move off its site may be false too. Orbitals are Kohn–Sham ones at the supercell's one k-point, which misses the band edges, and count from that functional's own valence-band top with no correction for the cell's charge, so they aren't transition levels. The nearest atoms needn't all be bonded.", "host_band_edges_on_r²SCAN's_structure_with_the_mean_potentials_aligned": {"r²SCAN": {"valence_band_top_eV": 0.0, "conduction_band_bottom_eV": 1.28}, "HSE06": {"valence_band_top_eV": -0.18, "conduction_band_bottom_eV": 1.49}}, "host_static_permittivity_in_r²SCAN_principal_values": [12.6, 12.6, 12.6], "r²SCAN": {"moments_and_shares": "within VASP's atomic spheres", "nearest_atoms_of_the_replaced_atom_Å": {"Al": [2.45], "Ga": [2.46, 2.46, 2.46]}, "by_charge": {"0": {"no_atom_moved_in_this_functional": true, "nearest_atoms_Å": {"Ga": [2.64, 2.64, 2.64], "Al": [2.66]}, "guest_off_its_site_Å": 0.01, "largest_move_of_a_host_atom_Å": 0.21, "the_cell's_moment_μB": 0, "highest_filled_orbital": {"eV": -0.46, "percent_on_the_guest": 22}, "lowest_empty_orbital": {"eV": 1.9, "percent_on_the_guest": 2}}}}, "HSE06": {"moments_and_shares": "Hirshfeld's and Voronoi's, in our DFT code", "nearest_atoms_of_the_replaced_atom_Å": {"Al": [2.45], "Ga": [2.46, 2.46, 2.46]}, "by_charge": {"0": {"no_atom_moved_in_this_functional": true, "nearest_atoms_Å": {"Ga": [2.64, 2.64, 2.64], "Al": [2.66]}, "guest_off_its_site_Å": 0.01, "largest_move_of_a_host_atom_Å": 0.21, "the_cell's_moment_μB": 0, "highest_filled_orbital": {"eV": -0.5, "percent_on_the_guest": 14}, "lowest_empty_orbital": {"eV": 2.24, "percent_on_the_guest": 2}}}}, "DD-RSH-CAM": {"moments_and_shares": "Hirshfeld's and Voronoi's, in our DFT code", "nearest_atoms_of_the_replaced_atom_Å": {"Al": [2.45], "Ga": [2.46, 2.46, 2.46]}, "by_charge": {"0": {"no_atom_moved_in_this_functional": true, "nearest_atoms_Å": {"Ga": [2.64, 2.64, 2.64], "Al": [2.65]}, "guest_off_its_site_Å": 0.01, "largest_move_of_a_host_atom_Å": 0.21, "the_cell's_moment_μB": 0, "highest_filled_orbital": {"eV": -0.48, "percent_on_the_guest": 14}, "lowest_empty_orbital": {"eV": 2.28, "percent_on_the_guest": 2}}}}}, "structure": {"host": {"relaxed_in": "r²SCAN", "relaxed_by": "our DFT code", "cell": {"a": 5.671}, "sites": [["Ga", "3c", 0, 0.5, 0.5], ["Al", "1a", 0, 0, 0], ["As", "4e", 0.2498, 0.2498, 0.2498]], "starting_structure": "an ordered model of a disordered alloy, made by putting other elements into a structure from the Materials Project or the Crystallography Open Database and relaxing it with the learned potential PET-OMat"}, "defect_in_r²SCAN": {"supercell_vectors_Å": [[-5.671, -5.671, 5.671], [-5.671, 5.671, 5.671], [-5.671, 0.0, -11.342]], "the_16_nearest_atoms_from_the_guest_by_charge_Å": {"0": [["Ga", -1.5, 1.54, 1.53], ["Ga", 1.53, -1.52, 1.53], ["Ga", 1.53, 1.53, -1.51], ["Al", -1.53, -1.54, -1.54], ["As", -2.86, 0.01, 2.85], ["As", 2.87, 0.01, -2.85], ["As", -2.86, 0.01, -2.87], ["As", -2.86, -2.87, 0.0], ["As", 0.01, -2.87, -2.87], ["As", 2.88, -2.87, 0.01], ["As", -2.86, 2.88, 0.0], ["As", 0.01, -2.87, 2.88], ["As", 0.01, 2.89, -2.87], ["As", 2.88, 0.01, 2.88], ["As", 2.89, 2.89, 0.0], ["As", 0.01, 2.89, 2.89]]}}}, "notes": {"on all the methods": ["Charges from +2 to −2 were calculated, in a supercell of 48 atoms whose images lie 9.8 Å apart. There, at one mean-value k-point, away from Γ, VASP relaxed 27 defect structures with PBEsol, and then, with r²SCAN, the best at each charge that the defect held. A relaxation stops, often at its first step in the second functional, once it is predicted to gain under 4 meV more in the first or 8 meV in the second (16 after its first step), and that gain is counted. One that runs out of steps may have up to 50 meV left. The size correction (after Kumagai and Oba) uses a static permittivity of 12.6. Of the structures in PBEsol, 8 began from random distortions, at charges of +1 and 0. Where PBEsol left other forms near the best there, the lowest few were relaxed in r²SCAN too. That stage found no clearly lower state that is counted.", "Spin–orbit coupling is left out, and could move a level in the 6p shell of Bi by half an eV or more, though hardly one in its 6s shell.", "An electron that might trap itself beside it wasn't sought.", "Only the nearest neighbours are listed, so longer bonds may be left out.", "Every value leaves out spin–orbit coupling, which in r²SCAN narrows the host's gap by 0.10 eV (8%).", "The host was relaxed with its symmetry kept. On a coarser k-mesh that both codes took, VASP's gap with the supercell's PAW files differs from our DFT code's in HSE06 by −0.017 eV (−1.0%), and in DD-RSH-CAM by −0.084 eV (−4.5%). The conduction-band bottom is set by our DFT code's gap, so depths below it from VASP's cells would change by as much against VASP's own.", "DD-RSH-CAM's share of exact exchange comes from the electronic permittivity in r²SCAN, and wasn't made self-consistent. Fitted to the screening in the random-phase approximation on r²SCAN's bands, its inverse range is 1.20 Å⁻¹.", "The search can still miss a lower structure. In 91 settled defects of a random sample, twelve further random starting structures at each charge that they held lowered the least energy at some Fermi level by over 0.1 eV in 11, in r²SCAN's first supercell. The median of those falls was 0.4 eV (17% of the gap), and the largest 1.9 eV. Counting unstable charges too, 27 of 424 states fell by over 0.1 eV. This record's values include no such further random structures.", "To scale any error here, 0.1 eV is 6% of this crystal's gap in HSE06. The tests and other runs of ours that the methods' notes cite mostly used earlier builds of the programs."], "on r²SCAN": ["Aligned by the mean electrostatic potential, HSE06's valence-band top lies 0.18 eV below r²SCAN's, and its conduction-band bottom 0.21 eV above r²SCAN's, whose gap is 1.28 eV with the supercell's settings. Unless it is said below, a deep level stays put while those edges move, so its depth changes by that edge's shift.", "With r²SCAN, VASP also relaxed the states that are stable or nearly so in a larger supercell, of 96 atoms whose images lie 13.9 Å apart, and corrected them likewise. That changed their energies by +0.02 eV at 0. In that cell they and the perfect crystal were last relaxed with four k-points in place of one, which by itself changed their energies by up to 0.02 eV. The results include those changes, while the structures are the first cell's. Any other charge takes the change of the nearest one that was repeated. Counting from the valence-band top, the first cell alone gave no level in the gap.", "The defect is neutral at every Fermi level, with no level in the gap. No positive state was found to be stable in the gap (though the crossing (+1/0) lies only 0.48 eV inside the valence band).", "At a charge of 0, it has 3 Ga at 2.64 Å and 1 Al at 2.66 Å, where As had 1 Al at 2.45 Å and 3 Ga at 2.46 Å.", "These energies put the crystal 3 meV per atom above its competing phases of other formulas, which is within the functional's error, so it is taken as level with them, which narrows the chemical potentials' range or fixes them.", "With the Fermi level at the valence-band top, the formation energy is 1.65 eV at a charge of +2. By these runs that charge is never stable, and in a larger cell the defect may not keep it.", "At a charge of +1, where it isn't stable, the last carriers may be the band's own, which only so small a cell holds near the defect.", "The chemical potentials rest on energies at 0 K in r²SCAN, by our DFT code, of the elements, the host and any competing phases, each relaxed within its symmetry and searched for lower magnetic states in small cells. Those phases were picked from lists of known and predicted crystals by earlier calculations and learned potentials' estimates, so one may have been missed. Unmeasured cells that seem to be only the host with a little of the guest weren't counted.", "The formation energy depends only on the difference between the two chemical potentials, and other pairs may give the same.", "The potentials depend on a compound of which our lists have no measured structure. If it isn't really so stable, the defect would usually cost less."], "on HSE06": ["Our DFT code then relaxed the perfect cell and three of the defect's structures in HSE06, on the same lattice. The perfect cell's atoms hardly moved. The valence-band top and the gap of 1.67 eV are HSE06's by our DFT code for the crystal's own cell, whose atoms were relaxed likewise, but on a k-mesh and with its symmetry kept. That hardly changed the gap.", "At each structure's end our DFT code searched for a lower electronic state, with the net spin free. The atoms were held in that search, so it can miss a state that is lower only once they have moved. For the states that count it found none more than 0.03 eV lower.", "With r²SCAN, VASP also relaxed the states that are stable or nearly so in a larger supercell, of 96 atoms whose images lie 13.9 Å apart, and corrected them likewise. That changed their energies by +0.02 eV at 0. In that cell they and the perfect crystal were last relaxed with four k-points in place of one, which by itself changed their energies by up to 0.02 eV. HSE06 wasn't run in that cell, and its energies at those charges are given the same changes. Any other charge takes the change of the nearest one that was repeated.", "The defect is neutral at every Fermi level, with no level found in the gap. No positive state was found to be stable in the gap (though the crossing (+1/0) lies only 0.40 eV inside the valence band). No negative state was found to be stable in the gap.", "Counting from the valence-band top, the study from r²SCAN's energies, in the same gap, has no level in the gap.", "At a charge of 0, it has 3 Ga at 2.64 Å and 1 Al at 2.66 Å, where As had 1 Al at 2.45 Å and 3 Ga at 2.46 Å.", "The defect's own relaxation in HSE06 gained 0.01 eV at +2, 0.01 eV at +1 and 0.00 eV at 0."], "on DD-RSH-CAM": ["Our DFT code then relaxed the perfect cell and three of the defect's structures in DD-RSH-CAM, on the same lattice. The perfect cell's atoms moved by up to 0.01 Å, which gained 0.01 eV, and the defect's structures were given the same moves beforehand. The valence-band top and the gap of 1.89 eV are DD-RSH-CAM's by our DFT code for the crystal's own cell, whose atoms were relaxed likewise, but on a k-mesh and with its symmetry kept. That widened the gap by 0.01 eV. DD-RSH-CAM's share of exact exchange falls from 100% at short range to 9% at long range, which is the inverse of the crystal's electronic permittivity, and is half way between at 0.4 Å.", "At each structure's end our DFT code searched for a lower electronic state, with the net spin free. The atoms were held in that search, so it can miss a state that is lower only once they have moved. For the states that count it found none more than 0.03 eV lower.", "With r²SCAN, VASP also relaxed the states that are stable or nearly so in a larger supercell, of 96 atoms whose images lie 13.9 Å apart, and corrected them likewise. That changed their energies by +0.02 eV at 0. In that cell they and the perfect crystal were last relaxed with four k-points in place of one, which by itself changed their energies by up to 0.02 eV. DD-RSH-CAM wasn't run in that cell, and its energies at those charges are given the same changes. Any other charge takes the change of the nearest one that was repeated.", "The defect is neutral at every Fermi level, with no level found in the gap. No positive state was found to be stable in the gap (though the crossing (+1/0) lies only 0.33 eV inside the valence band). No negative state was found to be stable in the gap.", "Counting from the valence-band top, the study from r²SCAN's energies, in HSE06's gap of 1.7 eV, has no level in the gap.", "At a charge of 0, it has 3 Ga at 2.64 Å and 1 Al at 2.65 Å, where As had 1 Al at 2.45 Å and 3 Ga at 2.46 Å.", "The defect's own relaxation in DD-RSH-CAM gained 0.00 eV at +2, 0.01 eV at +1 and 0.00 eV at 0."]}, "run_times": ["HSE06 single point, with a search for lower states, in our DFT code (48 atoms): 113 s on 8 vCPUs (AMD EPYC).", "HSE06 relaxation, with a search for lower states, in our DFT code, 4 runs (48 atoms): 70 to 679 s each on 8 vCPUs (AMD EPYC, Intel Xeon).", "HSE06 band edges of the host in our DFT code (8 atoms): 5 s on 16 vCPUs (AMD EPYC).", "HSE06 relaxation of the host's own cell in our DFT code (8 atoms): 14 s on 8 vCPUs (AMD EPYC).", "HSE06 band edges of the host in our DFT code (8 atoms): 12 s on 8 vCPUs (AMD EPYC).", "DD-RSH-CAM single point, with a search for lower states, in our DFT code (48 atoms): 141 s on 8 vCPUs (AMD EPYC).", "DD-RSH-CAM relaxation, with a search for lower states, in our DFT code, 4 runs (48 atoms): 105 to 1,080 s each on 8 vCPUs (AMD EPYC, Intel Xeon).", "DD-RSH-CAM band edges of the host in our DFT code (8 atoms): 8 s on 16 vCPUs (AMD EPYC).", "DD-RSH-CAM relaxation of the host's own cell in our DFT code (8 atoms): 29 s on 8 vCPUs (Intel Xeon).", "DD-RSH-CAM band edges of the host in our DFT code (8 atoms): 76 s on 8 vCPUs (Intel Xeon).", "HSE06 single point of a reference in our DFT code, 2 runs (2 atoms): 16 to 28 s each on 8 vCPUs (AMD EPYC).", "r²SCAN single point, with a search for lower states, in our DFT code, 2 runs (48 atoms): 27 to 69 s each on 8 vCPUs (AMD EPYC, Intel Xeon).", "r²SCAN single point of a reference in our DFT code, 2 runs (2 atoms): 3 to 5 s each on 8 vCPUs (AMD EPYC)."]}